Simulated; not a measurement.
{"formula": "La3CoGa10", "space_group": "Pmmm", "property": "orbital make-up of the electronic states", "method": {"name": "r²SCAN, with Löwdin's projections of the states", "program": "our DFT code", "known_error": "In our tests on 61 crystals, our DFT code and VASP agreed within 0.05 eV on a centre and 1 point on a share nine times in ten, but another choice of orbitals often changes a share by 10 to 60% of itself, and typically moves a centre by 0.1 eV, or by 0.3 for an early metal's d and 0.7 for a metal's p."}, "notes": ["Our DFT code projects the states on free atoms' orbitals, made orthogonal by Löwdin's method, and our own script averages over energy, so counts and shares are approximate.", "A shell's centre is the mean energy of the middle 80% of its filled states, over all its element's atoms, and its marks are the means around their 10% and 90% points. Its count includes its share of the bonds, so a formally empty shell has one too.", "Energies are from the Fermi level, and states are counted down to −12 eV, or −17 for La 5d, Ga 4s and Ga 4p. A shell may have gaps between its marks, so its centre is a mean and needn't be a level. Weight in a distant band can pull a mark far out, and the centre too.", "Densities of states are of both spins, and are converged to about 5%, except beside narrow peaks and in dips. Those at the Fermi level are averaged over about 0.1 eV, so beside a steep edge they take in its tail.", "The rest of the states lies in shells that aren't named, such as most elements' outer s, or in no orbital, as between the atoms. Most metals' empty p shells aren't projected on, so their neighbours' counts and shares take in part of that weight.", "The d shell of La is wide enough to take in part of the neighbours' states, so its weight in the filled states and at the Fermi level can be too high.", "The f shell of La is empty in the free atom, so its count is mixed in from other states, and its weight in the filled states and at the Fermi level depends much on the projection.", "The remaining notes are on the crystal's structure and ground state.", "r²SCAN puts the magnetic metals Cr, Fe and Co too low in energy beside many of their compounds, so one that has been made can seem unstable, most of all where that element is among its competing phases."], "structure": {"cell": {"a": 4.281, "b": 4.33, "c": 15.39}, "sites": [["La", "1a", 0, 0, 0], ["La", "2s", 0.5, 0, 0.2569], ["Co", "1d", 0.5, 0, 0.5], ["Ga", "2q", 0, 0, 0.418], ["Ga", "2r", 0, 0.5, 0.1589], ["Ga", "2r", 0, 0.5, 0.3177], ["Ga", "2t", 0.5, 0.5, 0.0811], ["Ga", "2t", 0.5, 0.5, 0.4181]], "relaxed_in": "r²SCAN", "starting_structure": "a guess, made by putting other elements into another crystal's structure, and relaxing or resizing it with learned potentials"}, "values": {"filled_shells": {"La 5d": {"electrons_per_atom": 2.1, "centre_eV": -2.12, "lower_mark_eV": -7.0, "upper_mark_eV": -0.3}, "La 4f": {"electrons_per_atom": 0.1, "centre_eV": -1.49, "lower_mark_eV": -4.9, "upper_mark_eV": -0.2}, "Co 3d": {"electrons_per_atom": 8.0, "centre_eV": -1.18, "lower_mark_eV": -2.7, "upper_mark_eV": -0.5}, "Ga 4s": {"electrons_per_atom": 1.0, "centre_eV": -6.62, "lower_mark_eV": -9.3, "upper_mark_eV": -2.9}, "Ga 4p": {"electrons_per_atom": 2.1, "centre_eV": -2.96, "lower_mark_eV": -7.7, "upper_mark_eV": -0.6}}, "states_at_the_fermi_level_per_eV_per_atom": 0.33, "mean_states_per_eV_per_atom_in_ranges_from_the_fermi_level": {"−1.5 to 0 eV": 0.76, "−0.3 to 0 eV": 0.43, "0 to 0.3 eV": 0.29, "0 to 1.5 eV": 0.32}, "shares_at_the_fermi_level_percent": {"Ga 4p": 41, "La 5d": 34, "Co 3d": 15, "La 4f": 4, "Ga 4s": 3, "the rest": 2}, "states_at_the_fermi_level_per_eV_per_atom_of_its_element": {"La 5d": 0.53, "La 4f": 0.066, "Co 3d": 0.72, "Ga 4s": 0.016, "Ga 4p": 0.19}}, "ground_state": {"method": "r²SCAN", "program": "our DFT code", "energy_above_hull_meV_per_atom": 2, "magnetic_order": "none"}, "notes_on_the_results": {"notes": ["Within 1.5 eV of the Fermi level the density of states, per eV and atom and averaged over about 0.1 eV, is highest (1.36) at −0.85 eV. It stays above half of that from −1.13 to −0.43 eV. Within 1.5 eV of the Fermi level it is lowest (0.22) at +0.70 eV."]}, "run_times": {"this_property": ["Our DFT code, r²SCAN single point with density of states (14 atoms, 192 k-points, 1,125-point k-mesh for the density of states): 46 s on 16 vCPUs (AMD EPYC)."]}}